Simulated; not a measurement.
{"series": "desorption of a radical, as the reaction changes (crystal: GaAs; face: (110); cover of the other sites: none; other atom's group: nothing; at a surface Ga atom)", "what_changes": "the reaction", "about": "These values are gathered from the members' own records, and the series may have further members that aren't given here. A pair of members is compared in the methods that have both. The methods disagree on it if two put it in opposite orders, each by more than any stated margin, and it's otherwise too close to tell if one is within that margin. Signs are counted likewise. A percentage is null where the mean size is within the margin. Agreement between methods doesn't show that they're right.", "quantities": [{"quantity": "the desorption energy, in eV", "methods_and_checks": ["Plane-wave PAW DFT on slabs in the DFT code, with no zero-point terms. A learned potential proposed the structures, r²SCAN+rVV10 converged them, and any other method is a single point on those. Too few measurements were found to check this sort of step. Against the measured barrier to methyl's desorption from GaAs(001), whose face and coverage needn't be ours, r²SCAN+rVV10 was 0.37 eV too low (19% of its size). On the same structures the error was 0.26 eV (13%) in HSE06-D3(BJ), 0.36 eV (18%) in rev-vdW-DF2, 0.74 eV (38%) in RPBE. RPBE has no dispersion term, so can put a state that dispersion binds, as it does a large adsorbed molecule, far too high. The methods' agreement is therefore also counted without it."], "members": [{"member": "CH₃* → CH₃(g)", "r²SCAN+rVV10": 1.35, "HSE06-D3(BJ)": 1.43, "rev-vdW-DF2": 1.41, "RPBE": 1.0}, {"member": "Cl* → Cl(g)", "note": "The program warned of one of its states in HSE06-D3(BJ).", "r²SCAN+rVV10": 2.68, "HSE06-D3(BJ)": 2.44, "rev-vdW-DF2": 2.72, "RPBE": 2.29}, {"member": "C₂H₅* → C₂H₅(g)", "r²SCAN+rVV10": 1.17, "HSE06-D3(BJ)": 1.26, "rev-vdW-DF2": 1.23, "RPBE": 0.71}, {"member": "H* → H(g)", "r²SCAN+rVV10": 1.65, "HSE06-D3(BJ)": 1.51, "rev-vdW-DF2": 1.67, "RPBE": 1.43}], "agreement": {"margin": 0.03, "all methods but RPBE": {"on_each_member's_sign": {"agree": 4, "disagree": 0}, "on_each_pair's_order": {"agree": 6, "disagree": 0}}, "all methods": {"on_each_member's_sign": {"agree": 4, "disagree": 0}, "on_each_pair's_order": {"agree": 6, "disagree": 0}}, "HSE06-D3(BJ) against r²SCAN+rVV10": {"on_each_member's_sign": {"agree": 4, "disagree": 0}, "on_each_pair's_order": {"agree": 6, "disagree": 0}, "mean_difference": -0.0525, "mean_absolute_difference_as_percent_of_the_mean_size": 8.0, "mean_absolute_difference_in_changes_between_members_as_percent_of_their_mean_size": 25.1}, "rev-vdW-DF2 against r²SCAN+rVV10": {"on_each_member's_sign": {"agree": 4, "disagree": 0}, "on_each_pair's_order": {"agree": 6, "disagree": 0}, "mean_difference": 0.045, "mean_absolute_difference_as_percent_of_the_mean_size": 2.6, "mean_absolute_difference_in_changes_between_members_as_percent_of_their_mean_size": 2.9}, "RPBE against r²SCAN+rVV10": {"on_each_member's_sign": {"agree": 4, "disagree": 0}, "on_each_pair's_order": {"agree": 6, "disagree": 0}, "mean_difference": -0.355, "mean_absolute_difference_as_percent_of_the_mean_size": 20.7, "mean_absolute_difference_in_changes_between_members_as_percent_of_their_mean_size": 15.7}}}]}